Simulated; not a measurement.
{"formula": "Rh4Pd", "space_group": "Immm", "property": "electric field gradients and quadrupole couplings", "method": {"name": "r²SCAN", "program": "our DFT code", "known_error": "In our tests on 74 crystals, 83 quadrupole couplings of various elements lay typically 10% from the measured ones, and within 25% four times in five, though small ones can be far off."}, "notes": ["The gradients are for atoms at rest. Vzz is the tensor's principal value of largest size. A coupling is the size of eQVzz/h, for the isotope's tabulated quadrupole moment Q (Stone, IAEA, INDC(NDS)-0833, 2021). A site's number counts its element's sites in the structure's order.", "The gradient at Pd is what is left of large parts that cancel. In our repeats of gradients over 0.3 × 10²¹ V/m² that passed our other checks, our DFT code's and VASP's sizes differed by over a quarter at 3 of 36 sites of Pd and 12 of 55 of Pt."], "caution": "Some of these results are doubtful; see the notes after them.", "structure": {"cell": {"a": 2.703, "b": 3.813, "c": 13.529}, "sites": [["Rh", "4i", 0, 0, 0.2014], ["Rh", "4i", 0, 0, 0.398], ["Pd", "2a", 0, 0, 0]], "relaxed_in": "r²SCAN", "starting_structure": "a calculated one from the Alexandria database"}, "values": {"sites": {"Rh1": {"Vzz_1e21_V_per_m2": 1.3, "asymmetry": 0.67}, "Rh2": {"Vzz_1e21_V_per_m2": -0.7, "asymmetry": 0.37}, "Pd": {"Vzz_1e21_V_per_m2": -2.18, "asymmetry": 0.03, "Vzz_axis": "along a (towards a neighbouring Pd)", "isotope": "105Pd", "quadrupole_coupling_size_MHz": 34.7, "highest_NQR_line_MHz": 10.4}}}, "ground_state": {"method": "r²SCAN", "program": "our DFT code", "energy_above_hull_meV_per_atom": 54, "magnetic_order": "none"}, "notes_on_the_results": {"notes": ["By Löwdin's projections, Pd's d orbitals hold 9.18 electrons, and dxy + dx²−y² − (dxz + dyz)/2 − dz² is −0.05, with z along the axis of Vzz. These counts move charge from anions to cations, so they compare only between sites with like neighbours, and to about 0.03 electron. A positive imbalance makes Vzz more positive, but uneven p orbitals, which aren't counted, often outweigh it.", "At Rh1 and Rh2, a coarser mesh of k-points may change the gradient by up to a quarter, or by 0.04 × 10²¹ V/m² where it is small."]}, "run_times": {"this_property": ["Our DFT code, r²SCAN single point with electric field gradients (5 atoms, 5,400 k-points): 17 s on 16 vCPUs (AMD EPYC).", "Our DFT code, r²SCAN single point with electric field gradients (5 atoms, 2,688 k-points): 23 s on 4 vCPUs (AMD EPYC).", "Our DFT code, r²SCAN single point (5 atoms, 1,280 k-points): 21 s on 4 vCPUs (AMD EPYC).", "Together these used 7.5 vCPU-minutes."]}}